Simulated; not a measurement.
{"series": "Sharp joins with Al4Ca(100)", "what_changes": "the other conductor, and with it the match of the lattices", "about": "These values are gathered from the members' own records, and the series may have further members that aren't given here. A pair of members is compared in the methods that have both. The methods disagree on it if two put it in opposite orders, each by more than any stated margin, and it's otherwise too close to tell if one is within that margin. Signs are counted likewise. A percentage is null where the mean size is within the margin. Agreement between methods doesn't show that they're right.", "quantities": [{"quantity": "the specific resistance at 300 K, in fΩ m²", "methods_and_checks": ["Landauer transmission at zero bias between perfect leads, by plane-wave DFT, with every method on one structure. The value is 1/G − (1/G₁ + 1/G₂)/2, where G₁ and G₂ are the ballistic conductances of the two leads alone. This method missed its lab check. On sharp joins of 27 pairs of elemental metals, the main method differed from the resistances measured in cold, mostly sputtered multilayers by a factor of 1.8 on average, with 16 too high, and several off by over threefold. A magnet counted by a quarter of the sum of its two spins' resistances. Without the 4 pairs that mix most in those samples the mean factor was 1.6. Where two pairs' measurements differ by over 75%, it ordered them rightly 83% of the time. Through a layer of h-BN it was many orders of magnitude under the one measurement, whose transferred sheet may not have been in clean contact. We found no usable measurement for a conducting liner, a residue or a compound's join."], "members": [{"member": "Cu(111)", "note": "26:3 cells of Cu:Al4Ca, with their closest rows 8° apart and strains of up to 2.0%. Other forms, in r²SCAN: 2.63 (0.02 J/m² higher).", "r²SCAN": 2.42, "PBEsol": 2.18, "LAK": 2.58}, {"member": "Mo(110)", "note": "21:3 cells of Mo:Al4Ca, with their closest rows 9° apart and strains of up to 0.8%. Other forms, in r²SCAN: 2.84 (0.02 J/m² higher).", "r²SCAN": 2.76, "PBEsol": 2.52, "LAK": 2.97}, {"member": "Ru(0001)", "note": "29:4 cells of Ru:Al4Ca, with their closest rows 9° apart and strains of up to 2.2%. Other forms, in r²SCAN: 2.66 (0.02 J/m² higher).", "r²SCAN": 2.7, "PBEsol": 2.58, "LAK": 2.78}], "agreement": {"margin": 0.02, "all methods": {"on_each_member's_sign": {"agree": 3, "disagree": 0}, "on_each_pair's_order": {"agree": 2, "disagree": 1}}, "PBEsol against r²SCAN": {"on_each_member's_sign": {"agree": 3, "disagree": 0}, "on_each_pair's_order": {"agree": 2, "disagree": 1}, "mean_difference": -0.2, "mean_absolute_difference_as_percent_of_the_mean_size": 7.6, "mean_absolute_difference_in_changes_between_members_as_percent_of_their_mean_size": 35.3}, "LAK against r²SCAN": {"on_each_member's_sign": {"agree": 3, "disagree": 0}, "on_each_pair's_order": {"agree": 3, "disagree": 0}, "mean_difference": 0.15, "mean_absolute_difference_as_percent_of_the_mean_size": 5.7, "mean_absolute_difference_in_changes_between_members_as_percent_of_their_mean_size": 38.2}}}, {"quantity": "the work of adhesion (the least, where several interfaces were parted), in J/m²", "methods_and_checks": ["Plane-wave DFT, at 0 K, with the other methods as single points. Works of adhesion missed our lab check, on 12 similar pairs, nearly all with Cu. Clean cells at 0 K differed from the measurements, most of which were made hot, by 99% of their size on average (10 too high)."], "members": [{"member": "Cu(111)", "note": "26:3 cells of Cu:Al4Ca, with their closest rows 8° apart and strains of up to 2.0%.", "r²SCAN": 2.21, "PBEsol": 2.37, "RPBE": 1.7}, {"member": "Mo(110)", "note": "21:3 cells of Mo:Al4Ca, with their closest rows 9° apart and strains of up to 0.8%.", "r²SCAN": 3.06, "PBEsol": 3.29, "RPBE": 2.6}, {"member": "Ru(0001)", "note": "29:4 cells of Ru:Al4Ca, with their closest rows 9° apart and strains of up to 2.2%.", "r²SCAN": 3.4, "PBEsol": 3.65, "RPBE": 2.86}], "agreement": {"margin": 0.05, "all methods": {"on_each_member's_sign": {"agree": 3, "disagree": 0}, "on_each_pair's_order": {"agree": 3, "disagree": 0}}, "PBEsol against r²SCAN": {"on_each_member's_sign": {"agree": 3, "disagree": 0}, "on_each_pair's_order": {"agree": 3, "disagree": 0}, "mean_difference": 0.213, "mean_absolute_difference_as_percent_of_the_mean_size": 7.4, "mean_absolute_difference_in_changes_between_members_as_percent_of_their_mean_size": 7.6}, "RPBE against r²SCAN": {"on_each_member's_sign": {"agree": 3, "disagree": 0}, "on_each_pair's_order": {"agree": 3, "disagree": 0}, "mean_difference": -0.503, "mean_absolute_difference_as_percent_of_the_mean_size": 17.4, "mean_absolute_difference_in_changes_between_members_as_percent_of_their_mean_size": 6.7}}}]}